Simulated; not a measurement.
{"formula": "NbPd6Ag5", "space_group": "Cmmm", "property": "relaxed structure and formation energy", "method": {"name": "r²SCAN", "program": "dft", "known_error": "On alloys and other crystals with few anions or none in our tests, it missed measured formation enthalpies by 0.05 eV per atom and volumes by 1.5% on average. Its competing phases and elements may have used any of our builds. Put on one zero, their energies agreed within 0.13 meV per atom in nine of ten, but about one magnetic run in fifty ended in another state."}, "notes": ["A learned potential took the relaxation's first steps, and DFT finished it. No distortion of lower symmetry was looked for, except any that an order of spins or orbitals brings, so the crystal may be unstable against one.", "The hull is built from a list of measured and predicted phases of these elements, in the same method. Most of those were relaxed by a learned potential and then loosely by DFT, which in a few left the potential's cell as it was.", "In our tests the cohesive energies of 22 transition metals missed by 0.4 eV per atom on average, and a compound carries its elements' errors in proportion.", "The states at the Fermi level are averaged over about 0.1 eV.", "A label such as Pd1 counts that element's sites, in the structure's order.", "The formation energy is relative to bcc Nb, fcc Pd (ferromagnetic in r²SCAN, unlike the real metal; the moments lower that metal by about 10 meV per Pd atom) and fcc Ag.", "Our list of phases has no other structure of this formula, so none was compared."], "values": {"formation_energy_eV_per_atom": -0.157, "energy_above_hull_meV_per_atom": 54, "cohesive_energy_eV_per_atom": 3.94, "band_gap_eV": 0.0, "states_at_fermi_level_per_eV_per_atom": 0.31, "unenhanced_sommerfeld_coefficient_mJ_per_K2_per_mol_of_atoms": 0.72, "density_g_per_cm3": 10.99, "volume_Å3_per_atom": 16.0, "magnetic_order": "none", "dimensions_of_bonding": 3, "is_polar": false, "nearest_neighbours_Å": {"Nb–Pd": 2.72, "Pd–Ag": 2.75}, "neighbours": {"Nb": "8 Pd at 2.72 Å and 4 Ag at 2.93 Å [cuboctahedron]", "Pd1": "2 Nb at 2.72 Å, 6 Ag (2 at 2.75 and 4 at 2.88 Å) and 4 Pd at 2.85 Å [cuboctahedron]", "Pd2": "1 Nb at 2.72 Å, 7 Ag at 2.77 to 2.89 Å and 4 Pd (2 at 2.85 and 2 at 2.99 Å) [cuboctahedron]", "Ag1": "8 Pd (4 at 2.79 and 4 at 2.88 Å) and 4 Ag at 2.89 Å [cuboctahedron]", "Ag2": "8 Pd (2 at 2.75, 4 at 2.77 and 2 at 2.78 Å), 2 Ag at 2.83 Å and 2 Nb at 2.93 Å [cuboctahedron]", "Ag3": "8 Pd (4 at 2.83, 2 at 2.88 and 2 at 2.89 Å) and 4 Ag (2 at 2.89 and 2 at 2.91 Å) [cuboctahedron]"}, "lowest_mixture_of_other_formulas": [{"formula": "NbPd5Ag2", "space_group": "I4/mmm", "share_of_atoms": 0.667, "formation_energy_eV_per_atom": -0.28, "structure_is_from": "Alexandria"}, {"formula": "PdAg3", "space_group": "P4/mmm", "share_of_atoms": 0.333, "formation_energy_eV_per_atom": -0.075, "structure_is_by_analogy": true}], "energy_above_that_mixture_meV_per_atom": 54}, "structure": {"cell": {"a": 4.094, "b": 12.283, "c": 7.638}, "sites": [["Nb", "2a", 0, 0, 0], ["Pd", "4l", 0, 0.5, 0.234], ["Pd", "8n", 0, 0.1613, 0.2435], ["Ag", "2d", 0, 0, 0.5], ["Ag", "4i", 0, 0.3296, 0], ["Ag", "4j", 0, 0.3342, 0.5]], "relaxed_in": "r²SCAN", "before_relaxation": {"source": "a guess, made by putting other elements into a known structure and scaling its cell", "space_group": "Cmmm", "cell": {"a": 4.075, "b": 12.286, "c": 7.894}, "sites": [["Nb", "2a", 0, 0, 0], ["Pd", "4l", 0, 0.5, 0.2375], ["Pd", "8n", 0, 0.1627, 0.2447], ["Ag", "2d", 0, 0, 0.5], ["Ag", "4i", 0, 0.3343, 0], ["Ag", "4j", 0, 0.3343, 0.5]]}}, "notes_on_the_results": {"notes": ["No lower state came from starting with parallel or opposed spins."]}, "run_times": {"relaxation_and_ground_state": ["The learned potential PET-MAD, first guess at the structure, which DFT may not use (12 atoms): 9 s on 4 vCPUs (AMD EPYC).", "r²SCAN single point, 6 runs (12 atoms): from 17 s (192 k-points, light settings) to 29 s (162 k-points, spin-polarised, light settings) on 4 vCPUs (Intel Xeon), summing to 2.4 min.", "r²SCAN single point, 5 runs: from 7 s (12 atoms, 480 k-points) to 36 s (24 atoms, 96 k-points, spin-polarised, light settings) on 16 vCPUs, summing to 1.8 min.", "r²SCAN relaxation, 2 runs (12 atoms): 12 s (480 k-points, 5 steps) and 18 s (216 k-points, 4 steps) on 16 vCPUs.", "r²SCAN single point with band energies (12 atoms, 240 k-points, bands at 217 k-points): 26 s on 16 vCPUs (Intel Xeon).", "Together these used 54 vCPU-minutes."]}}